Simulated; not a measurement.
{"formula": "Ce3Ga", "space_group": "Pm-3m", "property": "surface energy and work function", "of": {"face": "(1 1 1)", "termination": "Ce3Ga, with Ce3Ga at 2.71 Å beneath it as cut"}, "method": {"name": "r²SCAN on a slab", "program": "dft", "known_error": "In our r²SCAN tests on four faces of Fe and Ni, work functions were 0.25 to 1.0 eV too low, and Fe's mean surface energy matched measurement; other magnets' are untested."}, "notes": ["The slab was started in the crystal's magnetic order, and no other was tried at the face.", "Its f electrons can settle in other orbitals than the crystal's, which isn't checked directly. In our tests that moved a metal's surface energy by about 0.1 J/m², and made an oxide's far too high.", "The surface stress is rough: in our test on one face of a metal, it went from 0.8 to 1.9 N/m with the mesh and the thickness.", "The moments are sizes, for each element's outermost atoms, however deep those lie. Each is within a sphere whose radius is about 0.4 of its atom's shortest bond, so a change in that bond at the face changes the value by that alone.", "The cut breaks 15.7 Ce–Ce (3.32 Å) and 15.7 Ce–Ga (3.32 Å) bonds per nm², for the two new faces together.", "The slab is bare and stoichiometric. A learned potential (PET-OMat) chose its cut and starting positions, from which r²SCAN relaxed it, with its middle held. A reconstruction may have been missed, and no other thickness was tried.", "The remaining notes are on the crystal's structure and ground state.", "r²SCAN leaves the 4f electron of trivalent Ce at the Fermi level, which can make an insulator a metal. A partly filled 4f shell has several states in r²SCAN, and a calculation can end in one that is up to 0.1 eV per atom above the lowest.", "r²SCAN can give a metal moments that are too large, or that the real one lacks, and can choose the wrong order."], "caution": "Some of these results are doubtful; see the notes after them.", "values": {"surface_energy_J_per_m2": 1.01, "work_function_eV": 3.15, "tensile_surface_stress_averaged_over_directions_N_per_m": 0.8, "outer_atoms_move_out_from_slab_middle_A": {"Ga": -0.17, "Ce": 0.01}, "moment_within_spheres_of_topmost_atoms_μB": {"Ce": 0.97}, "their_moment_within_spheres_in_the_crystal_μB": {"Ce": 1.12}}, "structure": {"cell": {"a": 4.7}, "sites": [["Ce", "3c", 0, 0.5, 0.5], ["Ga", "1a", 0, 0, 0]], "relaxed_in": "r²SCAN", "starting_structure": "a calculated one from the Materials Project", "slab": {"atoms": 16, "thickness_A": 10.9, "surface_cell": {"a": 6.65, "b": 6.65, "gamma": 60.0}}}, "ground_state": {"method": "r²SCAN", "program": "dft", "energy_above_hull_meV_per_atom": 3, "magnetic_order": "ferromagnetic"}, "notes_on_the_results": {"notes": ["Those differ slightly, which adds to the error of any difference between the runs, and can by itself fail a check.", "The remaining notes are on the crystal's structure and ground state.", "Learned potentials relaxed some other structures of this formula and put them higher, and DFT didn't calculate them, so one may still be lower."]}, "run_times": {"this_property": ["The learned potential PET-OMat, first guess at the structure, which DFT may not use (4 atoms): 6 s on 4 vCPUs (Intel Xeon).", "The learned potential PET-OMat, screening and relaxations of candidate slabs, 3 runs (at most 96 atoms): from 32 s (1 face) to 2.1 min (9 faces) on 16 vCPUs, summing to 3.5 min.", "r²SCAN relaxation in a fixed cell, with its SCF unconverged (12 atoms, 64 k-points, spin-polarised, cell with vacuum): 8.9 min on 16 vCPUs (Intel Xeon).", "r²SCAN relaxation in a fixed cell (12 atoms, 64 k-points, spin-polarised, cell with vacuum, 9 steps): 9.8 min on one H100 GPU.", "r²SCAN relaxation in a fixed cell (24 atoms, 32 k-points, spin-polarised, cell with vacuum, 6 steps): 64 min on 16 vCPUs (AMD EPYC).", "r²SCAN single point, with its SCF unconverged (12 atoms, 144 k-points, spin-polarised, cell with vacuum): 79 min on 4 vCPUs (Intel Xeon 6975P-C).", "r²SCAN single point (12 atoms, 144 k-points, spin-polarised, cell with vacuum): 7.4 min on one H100 GPU.", "r²SCAN single point (24 atoms, 72 k-points, spin-polarised, cell with vacuum): 52 min on 16 vCPUs (Intel Xeon).", "r²SCAN single point, 4 runs (spin-polarised): from 79 s (4 atoms, 2,016 k-points) to 3.9 min (8 atoms, 1,008 k-points) on 4 vCPUs (Intel Xeon), summing to 8.4 min.", "r²SCAN single point, 2 runs (16 atoms, spin-polarised, cell with vacuum): 59 s (81 k-points) and 3.9 min (108 k-points) on 16 vCPUs (Intel Xeon).", "r²SCAN relaxation in a fixed cell, 2 runs (16 atoms, spin-polarised, cell with vacuum): 57 s (36 k-points, 5 steps) and 4.1 min (48 k-points, 6 steps) on 16 vCPUs (Intel Xeon).", "Together these used 43 vCPU-hours and 17 min of an H100.", "These runs were for 4 cuts of its faces together."]}}